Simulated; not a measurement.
{"formula": "Ba4Pt2Zn", "space_group": "Cm", "property": "plasma frequency and Fermi velocity", "method": {"name": "r²SCAN", "program": "The DFT code and BoltzTraP2 26.3.1", "known_error": "In our tests on 28 metals, its plasma frequencies missed the measured ones by 13% in the median and were mostly too high, most of all in the magnets Fe and FeSn, at 1.7 and 2.6 times the measured."}, "notes": ["BoltzTraP2 interpolated the bands from 889 irreducible k-points. The sums over the Fermi surface are at 300 K, without spin–orbit coupling. The plasma frequency is Drude's, unscreened. All electrons are taken to have one mean free path λ, which isn't calculated. Correlations that make electrons heavier are left out."], "structure": {"cell": {"a": 12.873, "b": 9.727, "c": 8.661, "beta": 108.77}, "sites": [["Ba", "2a", 0, 0, 0], ["Ba", "2a", 0.0033, 0, 0.5072], ["Ba", "2a", 0.4724, 0, 0.9787], ["Ba", "2a", 0.4854, 0, 0.5135], ["Ba", "4b", 0.2147, 0.2337, 0.8578], ["Ba", "4b", 0.2373, 0.237, 0.3698], ["Pt", "2a", 0.2691, 0, 0.1363], ["Pt", "2a", 0.2684, 0, 0.6335], ["Pt", "4b", 0.426, 0.2746, 0.7148], ["Zn", "2a", 0.7748, 0, 0.1352], ["Zn", "2a", 0.8007, 0, 0.658]], "relaxed_in": "r²SCAN", "starting_structure": "a calculated one from the Alexandria database"}, "values": {"plasma_frequency_eV": 1.93, "rms_fermi_velocity_1e5_m_per_s": 2.83, "resistivity_times_mean_free_path_1e-16_ohm_m2": 39.9, "lowest_plasma_frequency_eV": 1.77, "highest_plasma_frequency_eV": 2.05, "resistivity_times_mean_free_path_along_best_axis_1e-16_ohm_m2": 35.3, "resistivity_times_mean_free_path_along_worst_axis_1e-16_ohm_m2": 46.9}, "ground_state": {"method": "r²SCAN", "program": "dft", "energy_above_hull_meV_per_atom": 80, "magnetic_order": "none"}, "notes_on_the_results": {"notes": ["The plasma frequency is 2.05 eV at 7° from the normal to the bc plane, 1.95 along b and 1.77 at 7° from c, with a root mean square of 1.93. On their own k-mesh, these sums have 0.65 states per eV and atom at the Fermi level.", "The resistivity times λ is 35.3 × 10⁻¹⁶ Ω m² at 10° from the normal to the bc plane, 39.0 along b and 46.9 at 10° from c, with a harmonic mean of 39.9."]}, "run_times": {"this_property": ["r²SCAN single point with band energies, 7 runs (14 atoms, 105 k-points): from 19 s (bands at 46 k-points) to 99 s (bands at 889 k-points) on 16 vCPUs (AMD EPYC), summing to 6.8 min.", "BoltzTraP2, band interpolation and Boltzmann transport, 4 runs (14 atoms, 7 bands): from 6 s (46 irreducible k-points) to 10 s (889 irreducible k-points) on 4 vCPUs (AMD EPYC), summing to 30 s.", "Together these used 1.8 vCPU-hours."]}}